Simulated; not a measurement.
{"formula": "TlBS2", "space_group": "R-3m", "property": "infrared spectrum", "method": {"name": "r²SCAN, from the harmonic vibrations at Γ and the Born charges", "program": "dft", "known_error": "In our tests of r²SCAN on 200 measured infrared and Raman lines of 41 crystals, half of the frequencies were within 1.6% and nine in ten within 7%, soft ones worst, but no intensity was compared with a measurement."}, "notes": ["By symmetry, the optical modes are 8A1g + 12Eg, seen in Raman spectra alone; 7A2u + 11Eu, seen in infrared spectra alone; and 4A1u + 4A2g, seen in neither.", "Only a few kinds of bond are examined in naming a mode's motion, so it may also stretch others.", "The lines are at their harmonic, transverse frequencies. Stability away from Γ wasn't calculated. Intensities are areas, averaged over directions and for a mole of the formula as it's written. A relative one has the largest as 100, and is null where symmetry forbids the line. Brackets give the direction of the field that is absorbed. Only the main shares of the kinetic energy are given.", "The values leave out spin–orbit coupling.", "The remaining notes are on the crystal's structure and ground state.", "The gap in r²SCAN is typically 20 to 30% too narrow, by our tests."], "caution": "Some of these results are doubtful; see the notes after them.", "values": {"infrared_active_lines": 18, "strongest_line_cm-1": 570, "its_intensity_km_per_mol": 369, "total_intensity_km_per_mol": 1582, "highest_polar_longitudinal_frequency_cm-1": 744, "lines": [{"frequency_cm-1": 28, "symmetry": "Eg", "relative_intensity": null, "raman_active": true, "kinetic_energy": "Tl 100%"}, {"frequency_cm-1": 31, "symmetry": "A2g", "relative_intensity": null, "raman_active": false, "kinetic_energy": "Tl 100%"}, {"frequency_cm-1": 34, "symmetry": "Eu (⊥ c)", "relative_intensity": 0, "raman_active": false, "kinetic_energy": "Tl 100%"}, {"frequency_cm-1": 36, "symmetry": "Eg", "relative_intensity": null, "raman_active": true, "kinetic_energy": "Tl 98%"}, {"frequency_cm-1": 36, "symmetry": "A1u", "relative_intensity": null, "raman_active": false, "kinetic_energy": "Tl 97%"}, {"frequency_cm-1": 38, "symmetry": "A1g", "relative_intensity": null, "raman_active": true, "kinetic_energy": "Tl 100%"}, {"frequency_cm-1": 49, "symmetry": "Eu (⊥ c)", "relative_intensity": 0, "raman_active": false, "kinetic_energy": "Tl 99%"}, {"frequency_cm-1": 50, "symmetry": "A2u (∥ c)", "relative_intensity": 6, "raman_active": false, "kinetic_energy": "Tl 68%, S 28%"}, {"frequency_cm-1": 54, "symmetry": "Eg", "relative_intensity": null, "raman_active": true, "kinetic_energy": "Tl 99%"}, {"frequency_cm-1": 59, "symmetry": "A2u (∥ c)", "relative_intensity": 15, "raman_active": false, "kinetic_energy": "Tl 59%, S 36%"}, {"frequency_cm-1": 61, "symmetry": "A1g", "relative_intensity": null, "raman_active": true, "kinetic_energy": "Tl 100%"}, {"frequency_cm-1": 69, "symmetry": "Eu (⊥ c)", "relative_intensity": 38, "raman_active": false, "kinetic_energy": "S 63%, Tl 26%"}, {"frequency_cm-1": 122, "symmetry": "A1u", "relative_intensity": null, "raman_active": false, "kinetic_energy": "S 87%"}, {"frequency_cm-1": 127, "symmetry": "Eu (⊥ c)", "relative_intensity": 0, "raman_active": false, "kinetic_energy": "S 90%"}, {"frequency_cm-1": 136, "symmetry": "Eg", "relative_intensity": null, "raman_active": true, "kinetic_energy": "S 96%"}, {"frequency_cm-1": 143, "symmetry": "A1g", "relative_intensity": null, "raman_active": true, "kinetic_energy": "S 92%"}, {"frequency_cm-1": 161, "symmetry": "Eg", "relative_intensity": null, "raman_active": true, "kinetic_energy": "S 89%"}, {"frequency_cm-1": 194, "symmetry": "Eu (⊥ c)", "relative_intensity": 6, "raman_active": false, "kinetic_energy": "S 95%"}, {"frequency_cm-1": 198, "symmetry": "A2g", "relative_intensity": null, "raman_active": false, "kinetic_energy": "S 95%"}, {"frequency_cm-1": 216, "symmetry": "Eu (⊥ c)", "relative_intensity": 5, "raman_active": false, "kinetic_energy": "S 89%"}, {"frequency_cm-1": 224, "symmetry": "Eg", "relative_intensity": null, "raman_active": true, "kinetic_energy": "S 97%"}, {"frequency_cm-1": 242, "symmetry": "A2u (∥ c)", "relative_intensity": 0, "raman_active": false, "kinetic_energy": "S 93%"}, {"frequency_cm-1": 257, "symmetry": "A2g", "relative_intensity": null, "raman_active": false, "kinetic_energy": "S 84%, B 16%"}, {"frequency_cm-1": 285, "symmetry": "Eu (⊥ c)", "relative_intensity": 8, "raman_active": false, "kinetic_energy": "S 97%"}, {"frequency_cm-1": 294, "symmetry": "A1g", "relative_intensity": null, "raman_active": true, "kinetic_energy": "S 97%"}, {"frequency_cm-1": 298, "symmetry": "Eg", "relative_intensity": null, "raman_active": true, "kinetic_energy": "S 93%"}, {"frequency_cm-1": 300, "symmetry": "A2u (∥ c)", "relative_intensity": 0, "raman_active": false, "kinetic_energy": "S 97%"}, {"frequency_cm-1": 313, "symmetry": "Eg", "relative_intensity": null, "raman_active": true, "kinetic_energy": "S 93%"}, {"frequency_cm-1": 319, "symmetry": "A1u", "relative_intensity": null, "raman_active": false, "kinetic_energy": "S 92%"}, {"frequency_cm-1": 371, "symmetry": "A1g", "relative_intensity": null, "raman_active": true, "kinetic_energy": "S 97%"}, {"frequency_cm-1": 379, "symmetry": "A2u (∥ c)", "relative_intensity": 6, "raman_active": false, "kinetic_energy": "S 96%"}, {"frequency_cm-1": 394, "symmetry": "A1g", "relative_intensity": null, "raman_active": true, "kinetic_energy": "S 95%"}, {"frequency_cm-1": 399, "symmetry": "Eu (⊥ c)", "relative_intensity": 5, "raman_active": false, "kinetic_energy": "S 93%"}, {"frequency_cm-1": 399, "symmetry": "Eg", "relative_intensity": null, "raman_active": true, "kinetic_energy": "S 90%"}, {"frequency_cm-1": 538, "symmetry": "Eg", "relative_intensity": null, "raman_active": true, "kinetic_energy": "B 84%, S 16%", "motion": "stretches B–S"}, {"frequency_cm-1": 557, "symmetry": "A1g", "relative_intensity": null, "raman_active": true, "kinetic_energy": "B 86%", "motion": "stretches B–S"}, {"frequency_cm-1": 570, "symmetry": "Eu (⊥ c)", "relative_intensity": 100, "raman_active": false, "kinetic_energy": "B 80%, S 20%", "motion": "stretches B–S"}, {"frequency_cm-1": 603, "symmetry": "A2u (∥ c)", "relative_intensity": 83, "raman_active": false, "kinetic_energy": "B 84%, S 16%", "motion": "stretches B–S"}, {"frequency_cm-1": 643, "symmetry": "A2g", "relative_intensity": null, "raman_active": false, "kinetic_energy": "B 79%, S 21%", "motion": "stretches B–S"}, {"frequency_cm-1": 660, "symmetry": "A1u", "relative_intensity": null, "raman_active": false, "kinetic_energy": "B 82%, S 18%", "motion": "stretches B–S"}, {"frequency_cm-1": 661, "symmetry": "Eu (⊥ c)", "relative_intensity": 63, "raman_active": false, "kinetic_energy": "B 85%, S 15%", "motion": "stretches B–S"}, {"frequency_cm-1": 705, "symmetry": "Eg", "relative_intensity": null, "raman_active": true, "kinetic_energy": "B 89%", "motion": "stretches B–S"}, {"frequency_cm-1": 713, "symmetry": "A2u (∥ c)", "relative_intensity": 3, "raman_active": false, "kinetic_energy": "B 89%", "motion": "stretches B–S"}, {"frequency_cm-1": 724, "symmetry": "Eg", "relative_intensity": null, "raman_active": true, "kinetic_energy": "B 87%", "motion": "stretches B–S"}, {"frequency_cm-1": 732, "symmetry": "Eu (⊥ c)", "relative_intensity": 91, "raman_active": false, "kinetic_energy": "B 86%", "motion": "stretches B–S"}, {"frequency_cm-1": 738, "symmetry": "A1g", "relative_intensity": null, "raman_active": true, "kinetic_energy": "B 95%", "motion": "stretches B–S"}]}, "structure": {"cell": {"a": 10.01, "c": 17.75}, "sites": [["Tl", "18h", 0.1338, 0.8662, 0.0919], ["B", "18h", 0.1022, 0.8978, 0.2959], ["S", "18h", 0.1062, 0.8938, 0.7375], ["S", "18h", 0.1256, 0.8744, 0.4056]], "relaxed_in": "r²SCAN", "starting_structure": "a measured one from the Crystallography Open Database"}, "ground_state": {"method": "r²SCAN", "program": "dft", "energy_above_hull_meV_per_atom": 0, "magnetic_order": "none"}, "notes_on_the_results": {"notes": ["The second strongest line, at 732 cm⁻¹, is 91% as strong as the strongest, so a small error could make them change places.", "The Born charges, as means over directions and each element's atoms, are 2.08 for Tl, 1.67 for B and −1.87 for S. A line's dipole needn't follow from the mean Born charges, since their principal values run from 1.34 to 2.57 for Tl, from 1.10 to 2.33 for B and from −2.55 to −1.33 for S."]}, "run_times": {"this_property": ["r²SCAN DFPT Γ-point phonons, permittivity and Born charges with their ground state (24 atoms, 50 k-points, further k-points of its own for the field's response): 61 s on 16 vCPUs (AMD EPYC).", "r²SCAN DFPT Γ-point phonons with their ground state (24 atoms, 175 k-points): 2.2 min on 16 vCPUs (AMD EPYC).", "Together these used 52 vCPU-minutes."]}}